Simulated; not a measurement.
{"formula": "VFe2Ni9", "space_group": "P4/mmm", "property": "electric field gradients and quadrupole couplings", "method": {"name": "r²SCAN", "program": "our DFT code", "known_error": "In our tests on 74 crystals, none a known magnet or with a U, 83 quadrupole couplings lay typically 10% from the measured ones, but small ones can be far off, and in four salts with nearly degenerate d orbitals Fe's Mössbauer splittings were mostly 1.6 to 3 times too large."}, "notes": ["The gradients are for atoms at rest. Vzz is the tensor's principal value of largest size. A coupling is the size of eQVzz/h, for the isotope's tabulated quadrupole moment Q (Stone, IAEA, INDC(NDS)-0833, 2021). A site's number counts its element's sites in the structure's order.", "The gradient at Ni1, Ni2, Ni3 and Ni4 is less sure than the known error says. In our repeats of gradients over 0.3 × 10²¹ V/m² that passed our other checks, our DFT code's and VASP's sizes differed by over a quarter at 17 of 48 sites of Ni and 12 of 44 of Ir, against 4% of all others.", "The gradients are those of the magnetic state, whose order, uneven filling of the orbitals or slight distortion can give a site a gradient or an asymmetry that the structure's symmetry forbids. Where it makes a site's atoms differ, the largest is given. An NQR line leaves out the hyperfine field of that order, which would split it.", "The remaining notes are on the crystal's structure and ground state.", "r²SCAN puts the magnetic metals Cr, Fe and Co too low in energy beside many of their compounds, so one that has been made can seem unstable, most of all where that element is among its competing phases.", "r²SCAN can give a metal moments that are too large, or that the real one lacks, and can choose the wrong order."], "caution": "Some of these results are doubtful; see the notes after them.", "structure": {"cell": {"a": 3.514, "c": 10.557}, "sites": [["V", "1a", 0, 0, 0], ["Fe", "2g", 0, 0, 0.3351], ["Ni", "1c", 0.5, 0.5, 0], ["Ni", "2e", 0, 0.5, 0.5], ["Ni", "2h", 0.5, 0.5, 0.333], ["Ni", "4i", 0, 0.5, 0.1656]], "relaxed_in": "r²SCAN", "starting_structure": "a calculated one from the Alexandria database"}, "values": {"sites": {"V": {"Vzz_1e21_V_per_m2": 0.53, "asymmetry": 0.0, "Vzz_axis": "along c", "isotope": "51V", "quadrupole_coupling_size_MHz": 0.672, "highest_NQR_line_MHz": 0.144}, "Fe": {"Vzz_1e21_V_per_m2": -0.13, "asymmetry": 0.0}, "Ni1": {"Vzz_1e21_V_per_m2": -3.41, "asymmetry": 0.0, "isotope": "61Ni", "quadrupole_coupling_size_MHz": 13.3, "highest_NQR_line_MHz": 6.67}, "Ni2": {"Vzz_1e21_V_per_m2": 0.37, "asymmetry": 0.68, "isotope": "61Ni", "quadrupole_coupling_size_MHz": 1.44, "highest_NQR_line_MHz": 0.775}, "Ni3": {"Vzz_1e21_V_per_m2": 0.27, "asymmetry": 0.0, "isotope": "61Ni", "quadrupole_coupling_size_MHz": 1.04, "highest_NQR_line_MHz": 0.522}, "Ni4": {"Vzz_1e21_V_per_m2": -1.37, "asymmetry": 0.62, "isotope": "61Ni", "quadrupole_coupling_size_MHz": 5.38, "highest_NQR_line_MHz": 2.86}}}, "ground_state": {"method": "r²SCAN", "program": "our DFT code", "energy_above_hull_meV_per_atom": 19, "magnetic_order": "antiferromagnetic", "kind_of_order_is_decided_in_this_method": false}, "notes_on_the_results": {"notes": ["By Löwdin's projections, V's d orbitals hold 3.98 electrons, and dxy + dx²−y² − (dxz + dyz)/2 − dz² is +0.03, with z along the axis of Vzz. These counts move charge from anions to cations, so they compare only between sites with like neighbours, and to about 0.03 electron. A positive imbalance makes Vzz more positive, but uneven p orbitals, which aren't counted, often outweigh it.", "At Fe, Ni1, Ni2, Ni3 and Ni4, a coarser mesh of k-points may change the gradient by up to a quarter, or by 0.04 × 10²¹ V/m² where it is small.", "The remaining notes are on the crystal's structure and ground state.", "The magnetic order is undecided, since the lowest states are too close to rank with confidence."]}, "run_times": {"this_property": ["Our DFT code, r²SCAN single point with electric field gradients, 2 runs (24 atoms, spin-polarised): 66 s (392 k-points) and 67 s (676 k-points) on 16 vCPUs (AMD EPYC).", "Our DFT code, r²SCAN single point (24 atoms, 392 k-points, spin-polarised): 96 s on 16 vCPUs (AMD EPYC).", "Together these used 61 vCPU-minutes."]}}